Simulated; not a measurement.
{"formula": "CsCr(CO3)2", "space_group": "R-3", "property": "relaxed structure and formation energy", "method": {"name": "r²SCAN+U (U = 1 eV on Cr)", "program": "dft", "known_error": "On oxides and halides with a U in our tests, it missed measured formation enthalpies by 0.03 eV per atom and volumes by 1% on average. Its competing phases and elements may have used any of our builds. Put on one zero, their energies agreed within 0.13 meV per atom in nine of ten, but about one magnetic run in fifty ended in another state."}, "notes": ["A learned potential took the relaxation's first steps, and DFT finished it. No distortion of lower symmetry was looked for, except any that an order of spins or orbitals brings, so the crystal may be unstable against one.", "The hull is built from a list of measured and predicted phases of these elements, in the same method. Most of those were relaxed by a learned potential and then loosely by DFT, which in a few left the potential's cell as it was.", "The energies of the metals with a U, and of O₂, F₂ and Cl₂, each have a shift that is fitted to measured formation enthalpies.", "The formation energy is relative to bcc Cs, Cr's fitted energy, graphite and O₂'s fitted energy.", "Our list of phases has no other structure of this formula, so none was compared.", "In our tests on oxides, the gap in r²SCAN with a U missed measured ones by 0.5 eV on average, and was about as often too wide as too narrow.", "r²SCAN+U can choose the wrong magnetic order, or give one to a crystal that really has none."], "caution": "Some of these results are doubtful; see the notes after them.", "structure": {"cell": {"a": 4.803, "c": 20.67}, "sites": [["Cs", "3a", 0, 0, 0], ["Cr", "3b", 0, 0, 0.5], ["C", "6c", 0, 0, 0.2193], ["O", "18f", 0.0442, 0.4286, 0.8882]], "relaxed_in": "r²SCAN+U (U = 1 eV on Cr)", "before_relaxation": {"source": "a calculated one, made by putting other elements into a structure from the Materials Project or the Crystallography Open Database and relaxing it with the learned potential PET-OMat", "space_group": "R-3", "cell": {"a": 4.886, "c": 20.772}, "sites": [["Cs", "3a", 0, 0, 0], ["Cr", "3b", 0, 0, 0.5], ["C", "6c", 0, 0, 0.2198], ["O", "18f", 0.0451, 0.4323, 0.889]]}}, "values": {"formation_energy_eV_per_atom": -1.909, "energy_above_hull_meV_per_atom": 0, "band_gap_eV": 3.2, "gap_is_direct": false, "least_direct_gap_eV": 3.27, "density_g_per_cm3": 3.68, "volume_Å3_per_atom": 13.77, "magnetic_order": "ferromagnetic", "kind_of_order_is_decided_in_this_method": false, "net_moment_μB_per_formula_unit": 3.0, "dimensions_of_bonding": 3, "is_polar": false, "nearest_neighbours_Å": {"C–O": 1.28, "Cr–O": 1.99, "Cs–O": 3.03}, "neighbours": {"Cs": "6 O at 3.03 Å [6 more O at 3.67 Å]", "Cr": "6 O at 1.99 Å [CrO₆ octahedron]", "C": "3 O at 1.28 Å", "O": "1 C at 1.28 Å, 1 Cr at 1.99 Å (C–O–Cr 130°) and 1 Cs at 3.03 Å"}, "lowest_mixture_of_other_formulas": [{"formula": "Cs2C2O5", "space_group": "P2_1", "share_of_atoms": 0.45, "formation_energy_eV_per_atom": -1.837, "structure_is_from": "our own calculations"}, {"formula": "CO2", "space_group": "Pa-3", "share_of_atoms": 0.3, "formation_energy_eV_per_atom": -1.463, "structure_is_from": "the Materials Project"}, {"formula": "Cr2O3", "space_group": "R-3c", "share_of_atoms": 0.25, "formation_energy_eV_per_atom": -2.375, "structure_is_from": "the Materials Project"}], "energy_above_that_mixture_meV_per_atom": -49}, "notes_on_the_results": {"notes": ["Through its 6 O, Cr shares corners with 6 C. Through its 3 O, C shares corners with 3 Cr. That count leaves out Cs.", "The relaxed crystal is itself among the listed phases, one from Alexandria.", "The magnetic order is undecided, since the lowest states are too close to rank with confidence.", "Occupations of the d shells' natural orbitals, out of 1 for each spin, with U = 1 eV on Cr: Cr, majority 0.98 × 2, 0.97, 0.29 × 2 and minority 0.22 × 2, 0.08 × 2, 0.07.", "The band gap is indirect, from a point near k = (0.31, 0.24, 1.5) to the zone-boundary point k = (0, 0.5, 1). Both edges of the gap belong to the majority spin. The least direct gap within one spin lies at the zone-boundary point k = (0.5, 0, 0.5). Here k is in the reciprocal axes of the conventional cell."]}, "run_times": {"relaxation_and_ground_state": ["r²SCAN+U single point, 8 runs (spin-polarised): from 8 s (10 atoms, 98 k-points, light settings) to 16 s (10 atoms, 256 k-points, light settings) on 4 vCPUs, summing to 87 s.", "r²SCAN+U single point, 7 runs (spin-polarised): from 6 s (10 atoms, 338 k-points) to 20 s (40 atoms, 64 k-points, light settings) on 16 vCPUs (AMD EPYC), summing to 69 s.", "r²SCAN+U relaxation (10 atoms, 81 k-points, spin-polarised, 6 steps): 8 s on 16 vCPUs (AMD EPYC).", "r²SCAN+U single point (10 atoms, 81 k-points, light settings): 7 s on 4 vCPUs (AMD EPYC).", "r²SCAN+U single point with band energies, 2 runs (10 atoms, 338 k-points, spin-polarised): 8 s (bands at 38 k-points) and 12 s (bands at 70 k-points) on 16 vCPUs (AMD EPYC).", "Together these used 32 vCPU-minutes."]}}